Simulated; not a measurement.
{"formula": "KBr2F", "space_group": "P4/mmm", "property": "refractive index and optical absorption", "method": {"name": "r²SCAN+rVV10 by independent particles, moved to HSE06's gap, without excitons, local fields, phonons or spin–orbit coupling", "program": "dft", "known_error": "In our tests on 54 crystals with direct gaps over 1.2 eV, it missed the refractive index measured below the gap by 3% on average, while Abbe numbers were about a quarter too high, and absorption near the edge was often only half the measured."}, "notes": ["Local fields, which are strong in a molecule or a molecular ion, would lower the index most along its bonds, and can halve the birefringence.", "The onsets share the error of HSE06's gap. In our tests on 150 semiconductors to which it gave 1 to 4 eV, HSE06 missed the measured gap by 0.3 eV on average, and was up to about 1 eV too narrow in ionic ones.", "The remaining notes are on the crystal's structure and ground state.", "The gap of a halide in r²SCAN+rVV10 is typically 25 to 35% too narrow, by our tests."], "structure": {"cell": {"a": 3.808, "c": 7.314}, "sites": [["K", "1a", 0, 0, 0], ["Br", "2h", 0.5, 0.5, 0.3393], ["F", "1c", 0.5, 0.5, 0]], "relaxed_in": "r²SCAN+rVV10", "starting_structure": "a calculated one, made by putting other elements into a structure from the Materials Project or the Crystallography Open Database and relaxing it with the learned potential PET-OMat"}, "values": {"refractive_index_at_long_wavelengths": 1.87, "electronic_permittivity": 3.49, "refractive_index_at_589_nm": 1.95, "refractive_index_at_589_nm_by_polarisation": {"across c": 1.57, "along c": 2.55}, "birefringence_at_long_wavelengths": 0.816, "birefringence_at_589_nm": 0.976, "abbe_number": null, "onset_of_direct_absorption_at_1_per_μm_eV": 4.07, "onset_above_band_gap_eV": 1.59, "onset_of_direct_absorption_at_10_per_μm_eV": 4.13, "direct_absorption_at_589_nm_per_μm": 0, "efficiency_of_an_ideal_solar_cell_0.5_μm_thick_by_direct_absorption_percent": 1.7}, "ground_state": {"method": "r²SCAN+rVV10", "program": "dft", "energy_above_hull_meV_per_atom": 25, "magnetic_order": "none"}, "notes_on_the_results": {"notes": ["Every transition is moved up by 0.97 eV, which makes the least direct gap 2.65 eV, as in HSE06. The band gap in HSE06 is 2.47 eV, and without phonons nothing is absorbed between the two.", "The transition across r²SCAN+rVV10's least direct gap, at Z, is weak: its Kane energy 2|p|²/m is 0.06 eV, as a mean over polarisations (0.09 across c and 0.00 along c). That is summed over the 2 transitions within about 0.03 eV of the lowest. The first transition at that point whose mean Kane energy is 1 eV or more lies 1.45 eV higher.", "Direct absorption that is under 1 per μm, but can still matter in a thick piece, begins at the least direct gap of 2.65 eV.", "Some polarisation reaches 1 per μm at 4.06 eV, and at 5.49 eV all of them do, a spread of 1.42 eV. By axis, it is first reached at 5.49 eV across c and 4.06 eV along c.", "Up to 10 eV, the mean ε₂, smoothed by 0.1 eV, has peaks of 11 at 4.5 eV and 3.9 at 8.7 eV.", "The mean index rises by 0.0747 from 656 to 486 nm, for an Abbe number of 12.7, which doesn't count, since the crystal absorbs at or near those wavelengths.", "Sunlight (AM1.5G) offers 6.5 mA/cm² above the band gap of 2.47 eV, of which a film 500 nm thick on a mirror, with no reflection at its front, absorbs 0.8 by direct transitions. With only the radiative loss of a perfect absorber with that gap, a film's efficiency would be 1.7%."]}, "run_times": {"this_property": ["HSE06 single point with band energies, 2 runs (4 atoms, 108 k-points): 6 s (bands at 3 k-points) and 7 s (bands at 1 k-point) on 16 vCPUs (Intel Xeon).", "r²SCAN+rVV10 single point with independent-particle optics (4 atoms, 144 k-points, 35 bands, k·p interpolation between the k-points): 22 s on 4 vCPUs (Intel Xeon).", "r²SCAN+rVV10 single point with independent-particle optics (4 atoms, 144 k-points, 1 k-point for the optics, 8 empty bands): 7 s on 4 vCPUs (Intel Xeon).", "Together these used 5.4 vCPU-minutes."]}}